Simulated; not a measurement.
{"film": "amorphous Ga–Zn oxide (Ga:Zn = 2:1)", "defect": "one added O", "method": "Plane-wave PAW DFT in our DFT code, at the one k-point (¼, ¼, ¼) and at the film's own fixed lattice. r²SCAN found the structures, with the middle of a smooth cutoff at 330 eV in the searches and then at 540 eV. HSE06, DD-PBE0 and HISS are single points at those structures, at 510 eV. DD-PBE0 has 1/ε∞ = 0.313 of exact exchange, by the film's calculated ε∞, and HISS is a double range-separated hybrid. An even number of electrons was relaxed without spin, and then tested for a lower magnetic state in r²SCAN, but in the hybrids only at a peroxide's saddles with a narrow gap. \"HSE06, relaxed\" is no single point, but has each structure converged again in HSE06. At each charge DFT relaxed starting structures about the site. Where a first round of those gave a form of the wanted sort, with an even number of electrons, a learned potential proposed more. The lowest form of that sort was taken, which needn't be the lowest in the cell. Where hops were searched, it then settled, step by step, into any lower minimum that it reaches with its charge kept, either over less than 0.2 eV or, if that minimum is no hop away, by a way no higher than its lowest hop. The film wasn't annealed about it. At −2 the added O is an oxide ion like the rest, and is taken to be the one that is left over when all O are matched to the perfect film's sites by the least movement. At 0 two O are bonded, as a peroxide. The first starts lay within about 3.5 Å of the chosen O, and were followed wherever they relaxed to. The charge −1, which has one hole within 4.2 Å of the added O, was searched from their forms. A single hole counts as trapped if two atoms have at least 0.45 of its spin in r²SCAN, by Hirshfeld's moments. r²SCAN tends to spread a hole, and to distort the film too little about it. It may find none where a hybrid would, and the hybrids' single points may bind one too weakly. That, or a missed form, would make the correlation energy U too low. So a hole was also relaxed in HSE06 directly, with the metals pushed back from one O near the defect, and the spin set there. It began from r²SCAN's lowest minimum, or from the form with no hole, and r²SCAN's starts may include its result. In \"HSE06, relaxed\", levels and comparisons between sites take the lower of the two forms, unless that hole went over 4.2 Å away. Where it's over 0.1 eV the lower, those comparisons leave out the other methods' values that involve this charge, as a film's means always do. They leave out those values in every method where HSE06's hole didn't stay at the defect, and r²SCAN's lies over 0.2 eV above one that spread or went elsewhere. A formation energy has the Fermi level at the same method's conduction edge, counts O from ½O₂ at rest, and has Kumagai and Oba's correction for a charge's images. A level (q/q′) is the Fermi level at which those charges' lowest forms tie. Unless they say otherwise, levels are counted from the same method's conduction edge in the perfect cell, with its atoms at rest, so a positive one is in the band. The valence edge is that cell's highest filled level, and a level under it means that the holes would rather be in the band. Two charges' forms may lie at different places, and what is calculated from both then includes the energy of that move. A site that has no such form, as one that traps nothing, has no value. Two sites that lead to one form count once. Each quantity is over the sites that have it in all the methods shown, if there are at least four, and a method that lacks over a fifth of its sites isn't shown. Any groups are by the metals about the defect's anion, or for a level or a filling about the O that was taken out.", "film's_making": "The film is modelled by 8 cubic, periodic and stoichiometric cells of 168 atoms, with no surface and no hydrogen of their own. A learned potential cooled each from a melt, at 10 K/ps from 1,900 to 700 K, at no pressure. r²SCAN relaxed the cells to zero pressure, though a cube keeps a shear stress of about 1 GPa, and aged them: it put a vacancy (neutral, and +2) or a proton at each O, or a hydride beside each metal atom, relaxed, undid that and relaxed again, and kept any form that was over 0.04 eV lower with no O–O or metal–metal bond. A wider search can still find lower ones. A sputtered or ALD film isn't made so, and its structure may differ.", "known_errors": {"levels": "At 30 sites of ten such defects in three compositions, r²SCAN's search was repeated with up to twice the starts and other random shakes. Of their 55 forms, 51 kept their energy within 0.05 eV. The other four differed by 0.3 to 0.5 eV (20 to 35% of r²SCAN's mean gap), two each way, so a search can miss a lower form. In cells four times as large, relaxed again in r²SCAN at the lower cutoff and with no new search, 55 formation energies moved by 0.13 eV, and 39 levels by 0.12 (root mean squares; both about 9% of that gap). Those of charged added O, of two holes and of two trapped electrons moved by up to 0.5. At the same structures, 16 r²SCAN levels differed in VASP by 0.04 eV, and 47 formation energies by 0.08 (root mean squares; 3 and 6% of that gap). From each method's conduction edge, 27 two-electron levels of added O, and of N, F or Cl in an O's place, lay on average 0.60 eV higher in r²SCAN than in the RPA with G₀W₀'s edge, and 0.42 higher in HSE06 (20 and 14% of G₀W₀'s gap). DD-PBE0's and HISS's differed from the RPA's by 2 and 4% of it (root mean squares)."}, "lab_check": {"levels": "No energy or level of this defect in an amorphous film was compared with a measurement, so those and their trends with composition are unchecked. We found no sound measured energy of a peroxide of In, Ga or Zn. In crystals, the enthalpies of making Li₂O₂, SrO₂ and BaO₂ from their metals' oxides and O₂ were compared with measured ones, at 298 K and with r²SCAN's harmonic modes. HSE06's were too high by 0.29 eV for each added O (a root mean square; 49% of their size), which misses our bar of 0.2 eV, DD-PBE0's by 49%, HISS's by 41% and r²SCAN's by 27%. HSE06's changes between metals were off by 17% of the measured changes, within our bar of 50%. HSE06's gap of amorphous InGaZnO₄ is 21% under measured ones, and DD-PBE0's and HISS's are 8 to 9% over."}, "density_g/cm³": 5.08, "sites": "16 in 8 cells, each an O that was chosen at random, apart from its cell's others", "of_which_are_in_a_lower_form_of_their_cell,_to_which_the_defect_led,_and_needn't_be_typical": 2, "of_which_had_their_hops_searched,_and_so_could_settle_lower": 16, "mean_gap_eV": {"r²SCAN": 1.85, "HSE06": 3.07, "DD-PBE0": 4.42, "HISS": 4.02, "HSE06, relaxed": 3.1}, "sites_with_a_form_from_r²SCAN's_search,_by_charge": {"0": 16, "−1": 16, "−2": 16}, "sites_with_both_even_charges,_by_the_stablest_at_the_conduction_edge": {"r²SCAN": {"−2": 16}, "HSE06": {"−2": 16}, "DD-PBE0": {"−2": 16}, "HISS": {"−2": 16}, "HSE06, relaxed": {"−2": 16}}, "the level (0/−2) from the conduction edge, in eV": {"sites": 16, "mean": {"r²SCAN": -1.42, "HSE06": -1.65, "DD-PBE0": -2.22, "HISS": -2.06, "HSE06, relaxed": -1.67}, "standard_deviation": {"r²SCAN": 0.17, "HSE06": 0.17, "DD-PBE0": 0.17, "HISS": 0.18, "HSE06, relaxed": 0.17}, "least": {"r²SCAN": -1.7, "HSE06": -1.94, "DD-PBE0": -2.49, "HISS": -2.32, "HSE06, relaxed": -1.96}, "most": {"r²SCAN": -1.04, "HSE06": -1.28, "DD-PBE0": -1.85, "HISS": -1.7, "HSE06, relaxed": -1.31}}, "the level (0/−1) from the conduction edge, in eV": {"sites": 16, "mean": {"HSE06, relaxed": -1.31}, "standard_deviation": {"HSE06, relaxed": 0.23}, "least": {"HSE06, relaxed": -1.73}, "most": {"HSE06, relaxed": -0.8}}, "the level (−1/−2) from the conduction edge, in eV": {"sites": 14, "mean": {"HSE06, relaxed": -2.03}, "standard_deviation": {"HSE06, relaxed": 0.34}, "least": {"HSE06, relaxed": -2.78}, "most": {"HSE06, relaxed": -1.54}}, "the level (0/−2) over the valence edge, in eV": {"sites": 16, "mean": {"r²SCAN": 0.43, "HSE06": 1.42, "DD-PBE0": 2.2, "HISS": 1.96, "HSE06, relaxed": 1.43}, "standard_deviation": {"r²SCAN": 0.27, "HSE06": 0.27, "DD-PBE0": 0.28, "HISS": 0.28, "HSE06, relaxed": 0.28}, "least": {"r²SCAN": -0.07, "HSE06": 0.9, "DD-PBE0": 1.66, "HISS": 1.41, "HSE06, relaxed": 0.93}, "most": {"r²SCAN": 0.89, "HSE06": 1.87, "DD-PBE0": 2.66, "HISS": 2.42, "HSE06, relaxed": 1.92}}, "the level (0/−1) over the valence edge, in eV": {"sites": 16, "mean": {"HSE06, relaxed": 1.79}, "standard_deviation": {"HSE06, relaxed": 0.37}, "least": {"HSE06, relaxed": 1.1}, "most": {"HSE06, relaxed": 2.19}}, "the level (−1/−2) over the valence edge, in eV": {"sites": 14, "mean": {"HSE06, relaxed": 1.08}, "standard_deviation": {"HSE06, relaxed": 0.34}, "least": {"HSE06, relaxed": 0.51}, "most": {"HSE06, relaxed": 1.68}}, "the correlation energy U, which is the second electron's level less the first's, in eV": {"sites": 16, "mean": {"HSE06, relaxed": -0.72}, "standard_deviation": {"HSE06, relaxed": 0.44}, "least": {"HSE06, relaxed": -1.64}, "most": {"HSE06, relaxed": 0.03}}, "the formation energy at charge 0, in eV": {"sites": 16, "mean": {"r²SCAN": 0.9, "HSE06": 1.1, "DD-PBE0": 1.08, "HISS": 1.06, "HSE06, relaxed": 1.09}, "standard_deviation": {"r²SCAN": 0.15, "HSE06": 0.17, "DD-PBE0": 0.19, "HISS": 0.23, "HSE06, relaxed": 0.17}, "least": {"r²SCAN": 0.63, "HSE06": 0.81, "DD-PBE0": 0.73, "HISS": 0.56, "HSE06, relaxed": 0.81}, "most": {"r²SCAN": 1.24, "HSE06": 1.47, "DD-PBE0": 1.47, "HISS": 1.47, "HSE06, relaxed": 1.47}}, "the formation energy at charge −1, in eV": {"sites": 14, "mean": {"HSE06, relaxed": -0.21}, "standard_deviation": {"HSE06, relaxed": 0.28}, "least": {"HSE06, relaxed": -0.73}, "most": {"HSE06, relaxed": 0.29}}, "the formation energy at charge −2, in eV": {"sites": 14, "mean": {"r²SCAN": -1.92, "HSE06": -2.2, "DD-PBE0": -3.33, "HISS": -3.06, "HSE06, relaxed": -2.24}, "standard_deviation": {"r²SCAN": 0.37, "HSE06": 0.37, "DD-PBE0": 0.38, "HISS": 0.41, "HSE06, relaxed": 0.38}, "least": {"r²SCAN": -2.71, "HSE06": -2.99, "DD-PBE0": -4.13, "HISS": -3.85, "HSE06, relaxed": -3.06}, "most": {"r²SCAN": -1.29, "HSE06": -1.54, "DD-PBE0": -2.67, "HISS": -2.36, "HSE06, relaxed": -1.55}, "HSE06's_mean_by_the_metals": {"Ga2Zn": "-2.24 at 3 sites", "Ga2Zn2": "-2.28 at 4 sites", "GaZn3": "-2.16 at 3 sites"}}}